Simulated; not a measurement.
{"property": "migration barrier of a dopant or an impurity", "host": "ZrO2", "host_structure": "monoclinic", "guest": "Ru", "defect": "interstitial Ru", "charge": 1, "unpaired_electrons": 1, "choice_of_charge": "A rough first look in r²SCAN tried the charges +4, +3, +2 and +1. This one was taken as the lowest of those over part of the gap. It needn't be the stable one at a given Fermi level.", "definition": "The highest point of the lowest path that was found on which the guest can travel without end in at least one direction, counted from the defect's lowest form (a form is a relaxed local minimum), at a fixed charge and spin. As for diffusion in equilibrium, the path needn't pass through that form, though a guest that starts there has to get out of it first. The guest may take a host atom's site while that atom stays beside it (within 3.3 Å for the lowest form, unless the path has a lower one, and about 4.7 Å on the way, or 0.3 Å more in the larger cell). It leaves out the energy to form the defect, and any trapping at others.", "method": "Plane-wave PAW DFT in our DFT code, on the host's r²SCAN lattice, with the supercell fixed and all atoms free. Forms were relaxed from many starts and joined by climbing-image elastic bands, in r²SCAN at 420 eV, in 96 sites with one mean-value k-point. The search then went on from its low forms and hops in 240 sites with the Γ point. In all it took 171 relaxations and 122 bands in r²SCAN. r²SCAN's barrier is from single points on the deciding structures, at 520 eV with one mean-value k-point. HSE06's adds to each of those the change from r²SCAN to HSE06 in the 96-site cell, where both relaxed the forms and the bands. HSE06 had no search of its own. The number of unpaired electrons was held, and a path on which it changes could be lower. A charged cell has a uniform background, and no correction, which would nearly cancel in a barrier. There is no zero-point, thermal, spin–orbit or added dispersion term.", "known_errors": "Against measured barriers of interstitials, r²SCAN missed 13 in covalent semiconductors, mostly silicon, by 0.11 eV on average (at worst 0.75 too low); 5 of H, Li and He in TiO₂, SnO₂ and In₂O₃ by 0.42 eV on average (at worst 1.15 too low); and 10 loosely measured ones, most in nitrides, by 0.43 eV on average (at worst 1.15 too low). HSE06 did about as well. None was of a halogen or in HfO₂, ZrO₂ or Al₂O₃, and a measured barrier can include trapping or be along a harder direction. The search can miss a lower form or path. A second one, with other random starts and twice the effort, moved 3 of 97 barriers by over 0.1 eV. VASP, on the same structures, came within 0.02 eV of 18 r²SCAN barriers of closed-shell defects in hosts with a gap, on average, and 0.11 at worst.", "migration_barrier_eV": {"r2SCAN": 2.95, "HSE06": 3.02}, "r2SCAN_barrier_is_for_travel": "within the (1 0 0) plane", "directions": {"about": "These are r²SCAN's as relaxed, and those by extent count from form A. Directions and planes are in the conventional cell, and stand for their equivalents, which together may span more dimensions than one path does. All but the lowest had a lighter search, and so are upper bounds.", "r2SCAN_barriers_by_extent_of_travel_eV": {"within the (1 0 0) plane": 2.95, "in all three dimensions": 3.54}}, "path": {"about": "Structures and energies here are r²SCAN's as relaxed, before the final single points, and energies count from form A. A letter stands for all of a form's copies by symmetry, and a hop may be taken either way. Up to five of the lowest forms are listed, with those on the path. Other atoms than those named may lie well off their sites.", "forms": {"A": {"r2SCAN_energy_eV": 0.0, "is": "Ru between the sites. Nearest to the guest are 4 O at 2.06 to 2.08 Å and 2 Zr at 2.55 Å."}, "B": {"r2SCAN_energy_eV": 0.67, "is": "Ru between the sites. Nearest to the guest are 4 O at 2.03 to 2.19 Å and 2 O at 2.39 to 2.47 Å."}, "C": {"r2SCAN_energy_eV": 2.08, "is": "Ru between the sites. Nearest to the guest are 4 O at 1.93 to 2.20 Å."}, "D": {"r2SCAN_energy_eV": 2.16, "is": "Ru between the sites, with a displaced Zr atom 2.6 Å from it. Nearest to the guest are 4 O at 1.94 to 2.21 Å."}, "E": {"r2SCAN_energy_eV": 2.35, "is": "Ru between the sites, with a displaced Zr atom 2.5 Å from it. Nearest to the guest are 4 O at 2.02 to 2.08 Å and 1 O at 2.34 Å."}, "F": {"r2SCAN_energy_eV": 2.39, "is": "Ru between the sites, with a displaced Zr atom 2.5 Å from it. Nearest to the guest are 4 O at 1.97 to 2.13 Å."}}, "hops": [{"hop": 1, "between": ["B", "A"], "largest_moves": "Ru by 1.2 Å", "r2SCAN_energies_along_it_eV": [0.67, 0.68, 0.96, 0.34, 0.0]}, {"hop": 2, "between": ["B", "F"], "largest_moves": "Zr by 1.6 Å and Ru by 1.5 Å", "r2SCAN_energies_along_it_eV": [0.67, 0.67, 1.29, 2.65, 2.9, 2.94, 2.68, 2.39]}, {"hop": 3, "between": ["C", "F"], "largest_moves": "Ru by 1.9 Å", "r2SCAN_energies_along_it_eV": [2.08, 2.18, 2.18, 2.44, 2.7, 2.76, 2.95, 2.63, 2.39], "is_the_highest": true, "its_moments_or_occupations_change_on_the_way": true}, {"hop": 4, "between": ["B", "C"], "largest_moves": "Ru by 1.4 Å and Zr by 1.3 Å", "r2SCAN_energies_along_it_eV": [0.67, 1.18, 1.58, 1.84, 2.37, 2.08]}], "a_sequence_of_hops_that_repeats": [1, 2, 3, 4, 1], "at_the_highest_saddle": "Nearest to the guest are 2 O at 2.00 to 2.03 Å, 4 O at 2.36 to 2.48 Å and 1 Zr at 2.50 Å."}, "r2SCAN_as_relaxed_by_sites_in_the_supercell_eV": {"96": 2.96, "240": 2.95, "96, for the larger cell's form and saddle": 2.92}, "structures": {"about": "The cells are the host's r²SCAN ones. The atoms are those within 4.5 Å of the guest, in Å from it, as r²SCAN relaxed them. The saddle needn't lie beside the lowest form.", "space_group": "P2_1/c (14)", "conventional_cell_ang": [[5.154, 0.0, 0.0], [0.0, 5.226, 0.0], [-0.872, 0.0, 5.259]], "supercell_ang": [[-3.41, 10.451, -10.518], [3.41, 10.451, 10.518], [14.59, 0.0, 5.259]], "lowest_form": ["Ru 0.00 0.00 0.00", "O -0.54 1.78 0.90", "O 0.54 -1.78 -0.89", "O -0.05 -0.92 1.86", "O 0.06 0.93 -1.86", "Zr 1.89 -0.21 -1.69", "Zr -1.90 0.21 1.69", "O 2.37 1.28 -0.14", "O -2.37 -1.28 0.15", "Zr -1.28 2.42 -1.07", "Zr 1.28 -2.42 1.07", "O -2.89 1.29 -0.05", "O 2.89 -1.28 0.06", "Zr -1.27 -2.86 -1.11", "Zr 1.27 2.87 1.12", "O -1.87 -1.34 -2.49", "O 1.88 1.34 2.50", "O -0.48 -3.47 0.80", "O 0.48 3.48 -0.79", "O 0.98 -0.87 -3.49", "O -0.98 0.87 3.49", "Zr -3.48 -0.21 -1.50", "Zr 3.48 0.22 1.51", "O -2.35 1.33 -2.70", "O 2.35 -1.33 2.71", "Zr -0.79 0.21 -3.74", "Zr 0.79 -0.21 3.75", "O 2.84 1.34 -2.79", "O -2.84 -1.34 2.80", "O 3.36 -1.39 -2.59", "O -3.36 1.40 2.60"], "highest_saddle": ["Ru 0.00 0.00 0.00", "O -0.84 0.09 -1.82", "O 1.72 0.92 -0.55", "O -1.91 -1.34 0.38", "O 0.98 -2.07 -0.60", "O -1.48 1.20 1.43", "O 0.76 0.52 2.31", "Zr -1.10 -0.73 2.12", "Zr 0.25 1.84 -2.05", "Zr 2.45 -0.84 -1.56", "O 0.46 -2.05 2.21", "Zr 1.99 2.20 1.08", "Zr -2.67 -0.82 -1.60", "O 0.84 3.33 -0.54", "O 3.22 -1.49 0.38", "O 1.81 0.64 -3.05", "O -1.58 -2.48 -2.18", "Zr 2.02 -3.00 1.06", "O -3.76 0.73 -0.33", "O -1.54 2.85 -2.23", "Zr -0.65 1.96 3.34", "O 1.31 -1.90 -3.20", "O 0.41 3.33 2.11", "Zr 0.22 -3.46 -1.95", "Zr -3.18 2.25 1.10", "O 3.73 1.11 1.40", "Zr 1.67 -0.87 3.77", "O -1.99 3.77 0.42", "O -1.83 0.20 3.89", "O -0.45 1.29 -4.08", "O -2.31 -2.25 2.93", "O 4.26 0.19 -1.29"]}, "warnings_in_any_run_including_those_set_aside": {"cutoff_below_recommended": "The cutoff of 420 eV is below the recommended 500 eV.", "changed_orbitals": "An atom's p, d or f electrons moved to other orbitals or atoms between two SCF runs.", "lost_moment": "An atom or the cell lost its initial magnetic moment.", "changed_spin": "The magnetic moment of an atom or the cell changed by 0.3 Bohr magnetons between two SCF runs.", "neb_electronic_states": "The barrier may be based on energies from two different electronic states.", "barrier_in_doubt": "The path is highest at an end point, so it has no barrier, to the accuracy of force_tolerance.", "neb_end_point": "The last end point is at least 0.533 eV higher than another geometry on the same side of the energy maximum, so the barrier from this end point is underestimated."}, "run_times": ["a first look at one charge, with several r²SCAN relaxations side by side, in our DFT code (97 atoms): 728 s on 16 vCPUs (AMD EPYC).", "a stretch of the search, which is many r²SCAN relaxations and elastic bands, in our DFT code, 10 runs (97 to 241 atoms): 6,156 to 7,320 s each on 16 vCPUs (AMD EPYC).", "r²SCAN single point, in our DFT code, 2 runs (97 atoms): 25 to 26 s each on 16 vCPUs (AMD EPYC).", "r²SCAN single point, at the higher cutoff and on the finer mesh, in our DFT code, 3 runs (241 atoms): 172 to 220 s each on 16 vCPUs (AMD EPYC).", "relaxations in r²SCAN and then in HSE06, in our DFT code (97 atoms): 757 s on 16 vCPUs (AMD EPYC).", "elastic bands in r²SCAN and then in HSE06, with their ends' relaxations, in our DFT code, 2 runs (97 atoms): 2,811 to 2,890 s each on 16 vCPUs (AMD EPYC).", "HSE06 single point, in our DFT code (97 atoms): 254 s on 16 vCPUs (AMD EPYC)."]}